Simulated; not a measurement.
{"step": "Rh(cod)(Cp)* + H* → Rh(cod)* + CpH*", "covered_by": "H*, 8 in the cell, or 5.1 a nm²", "abbreviations": {"cod": "1,5-cyclooctadiene, C8H12", "CpH": "cyclopentadiene, C5H6", "Cp": "cyclopentadienyl, C5H5"}, "face": "Rh(111)", "about": "Part of a network of reactions for the thermal atomic layer deposition of Rh on itself. The slab was cut from the crystal at rev-vdW-DF2's lattice (a = 3.811 Å), and is 6.6 Å thick, with its lowest 50% of atoms held. In rev-vdW-DF2's tests of this slab with Cl, CO and an adatom, a finer k-mesh than the energies' moved an energy of adsorption by up to 0.01 eV (0.6%), a wider cell (where the site was the same) by 0.04 eV (2.1%), and more held layers by 0.06 eV (3.0%), where the percentages are of those energies' mean size. The clean slab has no moment in rev-vdW-DF2, but r²SCAN+rVV10 has a magnetic state that is 3 meV an atom lower, which isn't used.", "method": "Plane-wave PAW DFT in our DFT code. rev-vdW-DF2 made the structures and vibrations, from starts that learned potentials proposed, and r²SCAN+rVV10, optB88-vdW and RPBE are single points on those structures. optB88-vdW is close kin to rev-vdW-DF2, so their agreement shows little. RPBE has no dispersion, so it binds large fragments too weakly, to the slab and to each other. A star marks what is adsorbed. Energies are electronic, with no zero-point energy unless they say so. PET-MAD ran with D3 dispersion. The slab is Rh100, with its lowest 50 atoms held, in a cell of 1.57 nm² by 27.5 Å, with a dipole correction. Its k-mesh is 2×2 shifted for structures and 3×3 for energies, which are extrapolated from a Gaussian smearing of 0.2 eV. Each energy had a search for lower electronic states. rev-vdW-DF2's also tested for a magnet, and the other methods have spin only where it found one. In a bond or a structure the slab's atoms are marked (s) and the layer's (l), and z is from the slab's highest atom under the layer alone. Atoms count as bonded within 1.22 times the sum of their covalent radii plus 0.1 Å, and hollows of different stacking aren't told apart. Wavenumbers are with the slab held still, so by the reduced mass the stretch of a bond to one of its atoms is too low, by up to about half where that atom is much the lighter. The layer is held still too, so the stretch of a heavy atom's bond to one of its light atoms can be several times too low. The layer's copies are spectators, and whatever the equation names is added to them. Every structure has that same count, which stay whole on the slab but are arranged anew, and its energy is taken against the layer alone, as its own search arranged it, which needn't be the lowest way. What is added can squeeze the spectators into the rest of a small cell, which can cost more than on a wide face at this coverage. Only a metal atom that is added, bare or in a complex, may bond to spectators, and not if one of its ligands is their like. Any other bond to one counts as another species, and so as another step. Whether such a layer would form, or last at a process's temperature, isn't tested here. Each reactant and product is at its lowest found, in a cell of its own with the whole layer. But Rh(cod)(Cp)* was sought by landing the free molecule, so a lower form may lie behind a barrier. A path may pass through such a form, and the values still count from the given one.", "the_layer_alone_in_rev-vdW-DF2": {"copies_by_their_bonds": {"H to 3 Rh": 8}}, "search": "The learned potential PET-MAD began 64 scans, tried tops in 128 further arrangements of the spectators, and refined the lowest. DFT tried 4 of its lowest paths, and a lower one may exist. Moves between sites, of the spectators too, are taken to be faster than the step.", "known_errors": ["Against 15 barriers of small molecules on Ru, Rh, Ir and NiAl, derived from measurements (three are those of functionals that match molecular beams, one of them RPBE), the mean absolute error was 0.41 eV (46% of the mean size) in rev-vdW-DF2, 0.50 (55%) in r²SCAN+rVV10, 0.35 (39%) in optB88-vdW and 0.16 (18%) in RPBE. On average rev-vdW-DF2 put the 7 from the gas 0.56 eV (77%) too low, the 5 splittings on the surface 0.29 eV (31%) too low and the 3 recombinations 0.28 eV (22%) too high. In rev-vdW-DF2, 29 differences between them of over 0.2 eV (0.87 on average) were 58% off, and 86% had the right sign. So rev-vdW-DF2 missed our pass mark (0.2 eV and 25%, with differences under 50% off and 85% right in sign). RPBE met it. Trends between faces are barely tested. No measured case had a halogen, a precursor or a large ligand, or was on Mo or a silicide.", "In all 26 whole reactions that were checked against tabulated enthalpies (of metal halides, carbonyls and RuO₄), all four methods put the way from the gaseous precursor to the film too far uphill, by a mean 1.6 to 1.9 eV a molecule (47% to 57% of the mean size). Their spread doesn't show this error, and how it's shared among the steps is unknown.", "That check is of clean faces. Among spectators only two values were checked, water's binding among O on Ru and CO's barrier to burning among O on Rh (with 0.44 of a layer, against the measured 0.5), and the mean absolute error was 0.18 eV (20% of the mean size) in rev-vdW-DF2, 0.33 (37%) in r²SCAN+rVV10, 0.18 (21%) in optB88-vdW and 0.27 (30%) in RPBE. These are too few for a pass.", "A lower arrangement may exist. A fragment that is no step's reactant has seldom had such a start.", "Of 161 random states and tops on covered faces, a search twice as long from another seed found one lower by over 0.1 eV for 29 (18%), by 1.12 eV at most, and only a higher one for 25. It found one for 1 of the 2 that had none.", "In 14 random cases with no spin in the narrower cells, VASP's r²SCAN+rVV10 gave the saddles' heights over their two ends within 0.008 eV of this program's on average (1.0% of their mean size), and 0.04 eV at worst."], "outcome": "On the lowest proposed path DFT couldn't converge this step's saddle, so the barrier is only an estimate, which may be too high or too low. The top is no stationary point: DFT relaxed it with its reacting coordinates held where PET-MAD's path was highest, and with springs on any other bond within the adsorbate that was about to part. Its distances from the slab were held too, as a first relaxation slid away from that point or was otherwise unsound. ", "in_rev-vdW-DF2": {"apart": {"Rh(cod)(Cp)*": "C to 1 Rh (×5)", "H*": "H to 3 Rh"}, "at_the_top": {"bonds_to_the_slab_Å": {"C22–Rh(s)": [2.18], "C24–Rh(s)": [2.29], "C26–Rh(s)": [2.21], "C28–Rh(s)": [2.2], "C30–Rh(s)": [2.17], "H32–Rh(s)": [1.75, 1.81, 1.98]}, "own_bonds_Å": {"Rh1–C2": 2.13, "Rh1–C4": 2.08, "C2–C4": 1.42, "C4–C6": 1.51, "C6–C9": 1.55, "Rh1–C12": 2.1, "C9–C12": 1.52, "Rh1–C14": 2.1, "C12–C14": 1.42, "C14–C16": 1.51, "C2–C19": 1.52, "C16–C19": 1.54, "Rh1–C22": 2.29, "Rh1–C24": 2.27, "C22–C24": 1.48, "C24–C26": 1.44, "C26–C28": 1.47, "C22–C30": 1.48, "C28–C30": 1.44}, "bader_charge_e": 0.01, "bader_charges_e": {"Rh1": 0.42, "C2": -0.07, "C4": -0.06, "C6": 0.05, "C9": 0.05, "C12": -0.08, "C14": -0.07, "C16": 0.05, "C19": 0.05, "C22": -0.21, "C24": -0.2, "C26": -0.08, "C28": -0.09, "C30": -0.08}, "work_function_eV": {"the_layer_alone": 5.48, "with_it": 3.77}, "wavenumbers_cm-1": "39i 12i 31 39 45 70 119 124 157 158 173 234 252 287 307 326 351 358 382 388 452 461 480 492 549 558 628 653 663 669 746 755 758 766 780 802 814 815 855 858 867 875 892 907 923 927 958 961 964 975 990 999 1026 1057 1068 1142 1153 1166 1197 1198 1209 1217 1247 1271 1281 1286 1292 1309 1314 1317 1341 1348 1350 1415 1424 1439 1444 1455 1464 2890 2902 2906 2936 2946 2954 2963 2970 2987 2994 2996 3010 3023 3027 3077 3088 3101", "to_the_nearest_spectators_Å": ["H27–H(l) 2.49", "H23–H(l) 3.09", "H29–H(l) 3.57"]}}, "notes": ["Some of the clean face's values are from a cell of another width.", "The clean face's top is no saddle."], "run_times": ["a search for a fragment's layers with the learned potential PET-MAD (137 atoms): 1,607 s on 16 vCPUs (AMD EPYC).", "anneals by molecular dynamics, and relaxations with a learned potential, and not DFT (108 atoms): 67 s on one shared H100.", "relaxations with a learned potential, and not DFT (108 atoms): 1 s on one shared H100.", "rev-vdW-DF2 relaxation of a slab in our DFT code, 4 runs (108 atoms): 54 to 100 s each on 16 vCPUs (AMD EPYC, Intel Xeon).", "rev-vdW-DF2 single point on a slab in our DFT code, with a search for lower electronic states, 4 runs (108 to 140 atoms): 49 to 1,478 s each on 16 vCPUs (AMD EPYC).", "a search for a fragment's poses with the learned potential PET-MAD (131 atoms): 1,422 s on 16 vCPUs (AMD EPYC).", "a search for a step's saddles with the learned potential PET-MAD, 2 runs (132 to 140 atoms): 8,100 to 9,128 s each on 16 vCPUs (AMD EPYC).", "a search for a fragment's poses among spectators with the learned potential PET-MAD (139 atoms): 540 s on 16 vCPUs (Intel Xeon).", "rev-vdW-DF2 search for a saddle and its ends in our DFT code, with the learned potential PET-MAD choosing the steps (140 atoms): 11,853 s on 16 vCPUs (Intel Xeon).", "r²SCAN+rVV10 single point on a slab in our DFT code, with a search for lower electronic states, 2 runs (108 to 140 atoms): 271 to 526 s each on 16 vCPUs (AMD EPYC).", "optB88-vdW single point on a slab in our DFT code, with a search for lower electronic states, 2 runs (108 to 140 atoms): 90 to 164 s each on 16 vCPUs (AMD EPYC).", "RPBE single point on a slab in our DFT code, with a search for lower electronic states, 2 runs (108 to 140 atoms): 100 to 118 s each on 16 vCPUs (AMD EPYC).", "rev-vdW-DF2 relaxation of a held top in our DFT code, with the learned potential PET-MAD choosing the steps (140 atoms): 188 s on 16 vCPUs (AMD EPYC).", "rev-vdW-DF2 force constants of an adsorbate by finite differences in our DFT code, 6 runs (140 atoms): 1,020 to 5,580 s each on 16 vCPUs (AMD EPYC, Intel Xeon)."]}